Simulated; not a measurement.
{"formula": "KNbO3", "space_group": "Pm-3m", "property": "relaxed structure and ground state", "method": {"name": "RPBE", "program": "dft", "in_general": "The crystal is relaxed with density functional theory in a plane-wave PAW code, using RPBE, a GGA functional, with spin. DFT starts from a learned potential's guess (PET-MAD or PET-OMat) where that lies near the starting structure, and from the starting structure too where the guess goes far. A few collinear magnetic orders are tried wherever a moment survives, and the relaxation keeps the starting symmetry unless such an order lowers it. All this is at 0 K, for perfectly ordered crystals, without zero-point energy, spin–orbit coupling, a Hubbard U or long-range dispersion forces."}, "values": {"volume_Å3_per_atom": 13.37, "density_g_per_cm3": 4.47, "formation_energy_eV_per_atom": -2.326, "band_gap_eV": 1.51, "least_direct_gap_eV": 2.16, "magnetic_order": "none"}, "structure": {"cell": {"a": 4.058}, "sites": [["K", "1a", 0, 0, 0], ["Nb", "1b", 0.5, 0.5, 0.5], ["O", "3c", 0, 0.5, 0.5]], "relaxed_in": "RPBE", "starting_structure": "a calculated one from the Materials Project", "before_relaxation": {"space_group": "Pm-3m", "cell": {"a": 4.09}, "sites": [["K", "1a", 0, 0, 0], ["Nb", "1b", 0.5, 0.5, 0.5], ["O", "3c", 0, 0.5, 0.5]]}}, "measured": ["Measured at an unlisted temperature, in space group Amm2: a = 3.971 Å, b = 5.697 Å and c = 5.720 Å (Katz and Megaw, Acta Crystallographica, 1967; COD 2310011). The relaxed volume is 3.3% larger. The relaxed crystal is more symmetric than the measured one: its cell's shape differs by strains of up to 1.1%, and its atoms are displaced by up to 0.12 Å."], "notes_on_the_results": {"notes": ["Relaxed KNbO₃: space group Pm-3m, 5 atoms in the primitive cell, 13.37 Å³ per atom, 4.47 g/cm³", "Neighbours: K has 12 O at 2.87 Å [KO₁₂ cuboctahedron]. Nb has 6 O at 2.03 Å [NbO₆ octahedron]. O has 2 Nb at 2.03 Å (180° apart) and 4 K at 2.87 Å. The shortest K–Nb distance is 3.51 Å.", "Formation energy: −2.326 eV per atom, from bcc K (space group Im-3m), bcc Nb (space group Im-3m) and O₂ molecules.", "Magnetism: no moments survive from a start with parallel spins.", "Band gap (RPBE): 1.51 eV, indirect, from R to Γ. The least direct gap is 2.16 eV, at Γ."]}, "run_times": {"this_calculation": ["The learned potential PET-MAD, first guess at the structure, which DFT may not use (5 atoms): 11 s on 4 vCPUs (AMD EPYC).", "RPBE single point, 2 runs (5 atoms): 1 s (9×9×9 k-mesh) and 2 s (128 k-points, spin-polarised) on 4 vCPUs (Intel Xeon).", "RPBE relaxation (5 atoms, 128 k-points, 5 steps): 5 s on 4 vCPUs (Intel Xeon).", "RPBE single point with band energies, 2 runs (5 atoms, 128 k-points): 2 s (bands at 4 k-points) and 3 s (bands at 49 k-points) on 4 vCPUs (Intel Xeon).", "Together these used 96 vCPU-seconds."]}}